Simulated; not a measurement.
{"formula": "Zn8Se7S", "space_group": "F-43m", "property": "Bader charges", "method": {"name": "r²SCAN, with Bader's analysis of the density", "program": "our DFT code", "known_error": "In our tests on over 100 crystals, our DFT code's and VASP's mean charges of an element differed by 0.01 e in the median, and by about 0.3 e at most, in perchlorates, where our DFT code's match a calculation with all the electrons."}, "notes": ["A Bader charge is not an oxidation state: in a salt it's usually smaller, and in an alloy it also counts how the atoms share the space.", "Our own script averages the atoms' charges, and gives any maximum of the density on a bond between two like atoms of a non-metal or metalloid to those atoms.", "The remaining notes are on the crystal's structure and ground state.", "The gap in r²SCAN is typically 20 to 30% too narrow, by our tests."], "values": {"mean_charges_e": {"Zn": 0.85, "Se": -0.83, "S": -0.96}, "mean_basin_volumes_Å3": {"Zn": 14.5, "Se": 30.6, "S": 27.6}}, "structure": {"cell": {"a": 11.264}, "sites": [["Zn", "16e", 0.1252, 0.1252, 0.1252], ["Zn", "16e", 0.6216, 0.6216, 0.6216], ["Se", "4a", 0, 0, 0], ["Se", "24g", 0.5006, 0.25, 0.25], ["S", "4b", 0.5, 0.5, 0.5]], "relaxed_in": "r²SCAN", "starting_structure": "an ordered model of a disordered alloy, made by putting other elements into a structure from the Materials Project or the Crystallography Open Database and relaxing it with the learned potential PET-OMat"}, "ground_state": {"method": "r²SCAN", "program": "our DFT code", "energy_above_hull_meV_per_atom": 5, "magnetic_order": "none"}, "run_times": {"this_property": ["Our DFT code, r²SCAN single point with Bader charges (16 atoms, 5×5×5 k-mesh): 24 s on 4 vCPUs (AMD EPYC)."]}}